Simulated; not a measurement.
{"formula": "Cs9InO4", "space_group": "I4/mcm", "property": "magnetic moments under pressure", "method": {"name": "r²SCAN+rVV10, from cells of slightly less and more volume with the shape and atoms relaxed, at 0 K", "program": "dft", "known_error": "In our tests of r²SCAN on three strongly magnetic metals, the net moment's fall with pressure was within 12% of the measured one in two of them, but three times too small in YFe₂, and in 29 crystals whose d ln m/d ln V was 1 or more, another meta-GGA found no magnetic order in half, and typically differed by a factor of two in the rest."}, "caution": "Some of these results are doubtful; see the notes after them.", "structure": {"cell": {"a": 15.632, "c": 12.847}, "sites": [["Cs", "4c", 0, 0, 0], ["Cs", "8h", 0.0797, 0.5797, 0], ["Cs", "8h", 0.3334, 0.8334, 0], ["Cs", "16j", 0.2738, 0, 0.25], ["In", "4b", 0, 0.5, 0.25], ["O", "16l", 0.0748, 0.5748, 0.3483]], "relaxed_in": "r²SCAN+rVV10", "starting_structure": "a calculated one from the Open Quantum Materials Database"}, "values": {"log_moment_slope_with_log_volume": -0.2, "hydrostatic_bulk_modulus_GPa": 3.7}, "ground_state": {"method": "r²SCAN+rVV10", "program": "dft", "energy_above_hull_meV_per_atom": 0, "magnetic_order": "ferromagnetic", "kind_of_order_is_decided_in_this_method": false}, "notes_on_the_results": {"notes": ["With 2% less and more volume (steps of 0.02 in ln V), and the shape and atoms relaxed, in the same magnetic order, the pressure changes by +0.08 and −0.07 GPa, which is a bulk modulus of 3.7 GPa. Each 1% of volume changes a by 0.43% and c by 0.14%.", "The integral of the spin density's size, which is 0.09 μB per atom, changes by +0.38% when squeezed and by −0.43% when stretched, so d ln m/d ln V is −0.20. The net moment changes by +0.010 and −0.014 μB per formula unit.", "A small strain leads to a lower energy, so the structure may be unstable, and these results are for it with its symmetry kept.", "The remaining notes are on the crystal's structure and ground state.", "The magnetic order is undecided, since a rougher run with opposed spins, which are slight within the atomic spheres, ended near or below parallel spins and wasn't followed up. DFT often gives a metal weak moments that the real one lacks, so this one's may not be real."]}, "run_times": {"this_property": ["r²SCAN+rVV10 relaxation in a fixed cell, 5 runs (28 atoms, 4×4×4 k-mesh, spin-polarised): from 80 s (1 step) to 3.2 min (4 steps) on 16 vCPUs (AMD EPYC), summing to 11 min."]}}